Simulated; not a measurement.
{"formula": "ZrRhSb", "space_group": "F-43m", "property": "dielectric response", "method": {"name": "r²SCAN perturbation theory, at 0 K", "program": "dft"}, "notes": ["In our tests on crystals that have gaps under 1.5 eV and no Pb or Bi, the electronic permittivity was up to 40% off.", "The indices and the reflectance, at normal incidence, hold well below the gap and above the vibrations, and the polarisability is by Clausius and Mossotti's relation.", "The listed frequencies are harmonic, at Γ and transverse, with each degenerate set given once. Stability away from Γ wasn't calculated.", "The static permittivity is for a cell that keeps its shape, so it leaves out any part from a piezoelectric strain.", "The values leave out spin–orbit coupling.", "The remaining notes are on the crystal's structure and ground state.", "The gap in r²SCAN is typically 20 to 30% too narrow, by our tests."], "caution": "Some of these results are doubtful; see the notes after them.", "structure": {"cell": {"a": 6.296}, "sites": [["Zr", "4a", 0, 0, 0], ["Rh", "4c", 0.25, 0.25, 0.25], ["Sb", "4b", 0.5, 0.5, 0.5]], "relaxed_in": "r²SCAN", "starting_structure": "a calculated one from the Materials Project"}, "values": {"static_permittivity": 21.7, "electronic_permittivity": 15.1, "ionic_permittivity": 6.59, "refractive_index": 3.88, "principal_refractive_indices": [3.883, 3.883, 3.883], "birefringence": 0.0, "reflectance_below_the_gap": 0.349, "electronic_polarisability_Å3_per_formula_unit": 12.3, "static_permittivity_tensor": [[21.7, 0, 0], [0, 21.7, 0], [0, 0, 21.7]], "electronic_permittivity_tensor": [[15.1, 0, 0], [0, 15.1, 0], [0, 0, 15.1]], "born_charges_e": [{"site": "Zr", "mean": 3.15}, {"site": "Rh", "mean": -4.76}, {"site": "Sb", "mean": 1.6}], "infrared_active_frequencies_cm-1": [184, 207], "permittivity_that_each_adds": [0.6, 5.99], "other_optical_frequencies_cm-1": [], "highest_polar_longitudinal_frequency_cm-1": 246}, "ground_state": {"method": "r²SCAN", "program": "dft", "energy_above_hull_meV_per_atom": 0, "magnetic_order": "none"}, "notes_on_the_results": {"notes": ["The k-mesh may be coarse for the vibrations. It wasn't refined further, since a small error in their forces would change the static permittivity by under 4%.", "Of the 6.59 that the ions add to the mean permittivity, 5.99 comes from the vibration at 207 cm⁻¹ (kinetic energy 50% Zr and 50% Rh) and 0.60 from that at 184 cm⁻¹ (61% Sb, 21% Zr and 18% Rh). The polar vibrations' mean frequency, weighted by what each adds and taken over inverse squares, is 204 cm⁻¹.", "The lowest optical vibration's kinetic energy is 61% Sb, 21% Zr and 18% Rh, and the highest one's 50% Zr and 50% Rh."], "on_the_method": {"known_error": "In our tests against measurements, in r²SCAN, electronic permittivities over 5, in transition metals' compounds, were typically 16% too high (12 crystals), and static ones from 20 to 40 were 16% off (20, mostly measured at room temperature)."}}, "run_times": {"this_property": ["r²SCAN DFPT Γ-point phonons, permittivity and Born charges with their ground state (3 atoms, 6×6×6 k-mesh, further k-points of its own for the field's response): 19 s on 4 vCPUs (AMD EPYC)."]}}